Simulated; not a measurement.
{"formula": "CaMg6NiO8", "space_group": "P4/mmm", "property": "band gap and magnetic moments under pressure", "method": {"name": "r²SCAN+U (U = 2.4 eV on Ni), from cells of slightly less and more volume with the shape and atoms relaxed, at 0 K", "program": "dft", "known_error": "In our tests of r²SCAN on nine mostly stiff crystals without moments, the gap's dE/d ln V was on average 1.0 eV from the measured one and its dE/dP 7 meV per GPa, though a soft crystal's error per GPa can be many times that, and those tests say nothing of a magnet's slopes."}, "notes": ["The remaining notes are on the crystal's structure and ground state.", "In our tests on oxides of divalent Mn or Ni, the gap in r²SCAN with a U was mostly too narrow, by up to 1.8 eV.", "r²SCAN+U can choose the wrong magnetic order, or give one to a crystal that really has none."], "values": {"gap_slope_with_pressure_meV_per_GPa": 6.3, "gap_slope_with_log_volume_eV": -1.0, "least_direct_gap_slope_with_log_volume_eV": null, "log_moment_slope_with_log_volume": 0.04, "hydrostatic_bulk_modulus_GPa": 160}, "structure": {"cell": {"a": 4.313, "c": 8.536}, "sites": [["Ca", "1a", 0, 0, 0], ["Mg", "1b", 0, 0, 0.5], ["Mg", "1d", 0.5, 0.5, 0.5], ["Mg", "4i", 0, 0.5, 0.2549], ["Ni", "1c", 0.5, 0.5, 0], ["O", "2e", 0, 0.5, 0.5], ["O", "2f", 0, 0.5, 0], ["O", "2g", 0, 0, 0.2647], ["O", "2h", 0.5, 0.5, 0.2506]], "relaxed_in": "r²SCAN+U (U = 2.4 eV on Ni)", "starting_structure": "a calculated one from the Materials Project"}, "ground_state": {"method": "r²SCAN+U", "program": "dft", "energy_above_hull_meV_per_atom": 78, "band_gap_eV": 3.61, "magnetic_order": "antiferromagnetic"}, "notes_on_the_results": {"notes": ["With 2% less and more volume (steps of 0.02 in ln V), and the shape and atoms relaxed, in the same magnetic order, the pressure changes by +3.33 and −3.07 GPa, which is a bulk modulus of 160 GPa. Each 1% of volume changes a by 0.34% and c by 0.31%.", "The r²SCAN+U gap changes by +19 meV when squeezed and by −21 meV when stretched, so dE/d ln V is −1.00 eV and dE/dP is 6.3 meV per GPa.", "The least direct gap is given no slope, since the cell folds the bands of a smaller one.", "The integral of the spin density's size, which is 0.12 μB per atom, changes by −0.09% when squeezed and by +0.09% when stretched, so d ln m/d ln V is 0.04."]}, "run_times": {"this_property": ["r²SCAN+U relaxation in a fixed cell, 5 runs (32 atoms, 147 k-points, spin-polarised): from 21 s (1 step) to 36 s (3 steps) on 16 vCPUs (Intel Xeon), summing to 2.4 min.", "r²SCAN+U single point with band energies, 3 runs (32 atoms, 147 k-points, bands at 32 k-points, spin-polarised): 22 to 48 s each on 16 vCPUs, summing to 1.7 min.", "Together these used 65 vCPU-minutes."]}}